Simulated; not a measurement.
{"formula": "Cu4ZnAl3", "space_group": "Pmma", "property": "electric field gradients and quadrupole couplings", "method": {"name": "r²SCAN", "program": "dft", "known_error": "In our tests on 74 crystals, 83 quadrupole couplings of various elements lay typically 10% from the measured ones, and within 25% four times in five, though small ones can be far off."}, "notes": ["The gradients are for atoms at rest. Vzz is the tensor's principal value of largest size. A coupling is the size of eQVzz/h, for the isotope's tabulated quadrupole moment Q (Stone, IAEA, INDC(NDS)-0833, 2021). A site's number counts its element's sites in the structure's order."], "caution": "Some of these results are doubtful; see the notes after them.", "structure": {"cell": {"a": 8.457, "b": 5.464, "c": 4.44}, "sites": [["Cu", "4g", 0, 0.2515, 0], ["Cu", "4k", 0.25, 0.2505, 0.3751], ["Zn", "2c", 0, 0, 0.5], ["Al", "2d", 0, 0.5, 0.5], ["Al", "2e", 0.25, 0, 0.8841], ["Al", "2f", 0.25, 0.5, 0.891]], "relaxed_in": "r²SCAN", "starting_structure": "a calculated one from the Alexandria database"}, "values": {"sites": {"Cu1": {"Vzz_1e21_V_per_m2": 1.39, "asymmetry": 0.38, "Vzz_axis": "at 44° to its shortest bond (to Al)", "isotope": "63Cu", "quadrupole_coupling_size_MHz": 7.37, "highest_NQR_line_MHz": 3.78}, "Cu2": {"Vzz_1e21_V_per_m2": -0.69, "asymmetry": 0.25, "Vzz_axis": "towards a neighbouring Cu", "isotope": "63Cu", "quadrupole_coupling_size_MHz": 3.65, "highest_NQR_line_MHz": 1.85}, "Zn": {"Vzz_1e21_V_per_m2": -0.43, "asymmetry": 0.06, "isotope": "67Zn", "quadrupole_coupling_size_MHz": 1.27, "highest_NQR_line_MHz": 0.38}, "Al1": {"Vzz_1e21_V_per_m2": 0.18, "asymmetry": 0.56, "isotope": "27Al", "quadrupole_coupling_size_MHz": 0.639, "highest_NQR_line_MHz": 0.182}, "Al2": {"Vzz_1e21_V_per_m2": 0.31, "asymmetry": 0.38, "isotope": "27Al", "quadrupole_coupling_size_MHz": 1.08, "highest_NQR_line_MHz": 0.317}, "Al3": {"Vzz_1e21_V_per_m2": 0.58, "asymmetry": 0.01, "isotope": "27Al", "quadrupole_coupling_size_MHz": 2.07, "highest_NQR_line_MHz": 0.62}}}, "ground_state": {"method": "r²SCAN", "program": "dft", "energy_above_hull_meV_per_atom": 27, "magnetic_order": "none"}, "notes_on_the_results": {"notes": ["At Cu1, a coarser mesh of k-points changes the gradient by 12%.", "At Cu2, a coarser mesh of k-points changes the gradient by 15%.", "By Löwdin's projections, Cu1's d orbitals hold 9.73 electrons, and dxy + dx²−y² − (dxz + dyz)/2 − dz² is +0.02, with z along the axis of Vzz; Cu2's d orbitals hold 9.74 electrons, and dxy + dx²−y² − (dxz + dyz)/2 − dz² is −0.01, with z along the axis of Vzz. These counts move charge from anions to cations, so they compare only between sites with like neighbours, and to about 0.03 electron. A positive imbalance makes Vzz more positive, but uneven p orbitals, which aren't counted, often outweigh it.", "At Zn, Al1, Al2 and Al3, a coarser mesh of k-points may change the gradient by up to a quarter, or by 0.04 × 10²¹ V/m² where it is small."]}, "run_times": {"this_property": ["r²SCAN single point with electric field gradients, 2 runs (16 atoms): 12 s (450 k-points) and 20 s (924 k-points) on 16 vCPUs (AMD EPYC).", "r²SCAN single point (16 atoms, 450 k-points): 18 s on 16 vCPUs (AMD EPYC).", "Together these used 13 vCPU-minutes."]}}